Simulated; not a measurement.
{"formula": "ScMgRh", "space_group": "Pnma", "property": "orbital make-up of the electronic states", "method": {"name": "r²SCAN, with Löwdin's projections of the states", "program": "our DFT code", "known_error": "In our tests on 61 crystals, our DFT code and VASP agreed within 0.05 eV on a centre and 1 point on a share nine times in ten, but another choice of orbitals often changes a share by 10 to 60% of itself, and typically moves a centre by 0.1 eV, or by 0.3 for an early metal's d and 0.7 for a metal's p."}, "notes": ["Our DFT code projects the states on free atoms' orbitals, made orthogonal by Löwdin's method, and our own script averages over energy, so counts and shares are approximate.", "A shell's centre is the mean energy of the middle 80% of its filled states, over all its element's atoms, and its marks are the means around their 10% and 90% points. Its count includes its share of the bonds, so a formally empty shell has one too.", "Energies are from the Fermi level, and states are counted down to −12 eV, or −17 for Sc 3d. A shell may have gaps between its marks, so its centre is a mean and needn't be a level. Weight in a distant band can pull a mark far out, and the centre too.", "Densities of states are of both spins, and are converged to about 5%, except beside narrow peaks and in dips. Those at the Fermi level are averaged over about 0.1 eV, so beside a steep edge they take in its tail.", "The d shell of Sc is wide enough to take in part of the neighbours' states, so its weight in the filled states and at the Fermi level can be too high."], "caution": "Some of these results are doubtful; see the notes after them.", "structure": {"cell": {"a": 6.647, "b": 3.95, "c": 8.349}, "sites": [["Sc", "4c", 0.034, 0.25, 0.1707], ["Mg", "4c", 0.1408, 0.25, 0.5578], ["Rh", "4c", 0.2408, 0.25, 0.865]], "relaxed_in": "r²SCAN", "starting_structure": "a calculated one from the Alexandria database"}, "values": {"filled_shells": {"Sc 3d": {"electrons_per_atom": 1.8, "centre_eV": -2.14, "lower_mark_eV": -3.7, "upper_mark_eV": -0.3}, "Rh 4d": {"electrons_per_atom": 8.7, "centre_eV": -2.53, "lower_mark_eV": -3.5, "upper_mark_eV": -1.6}}, "states_at_the_fermi_level_per_eV_per_atom": 0.56, "mean_states_per_eV_per_atom_in_ranges_from_the_fermi_level": {"−1.5 to 0 eV": 0.43, "−0.3 to 0 eV": 0.49, "0 to 0.3 eV": 0.6, "0 to 1.5 eV": 0.78}, "shares_at_the_fermi_level_percent": {"Sc 3d": 43, "Rh 4d": 15, "the rest": 42}, "states_at_the_fermi_level_per_eV_per_atom_of_its_element": {"Sc 3d": 0.73, "Rh 4d": 0.25}}, "ground_state": {"method": "r²SCAN", "program": "our DFT code", "energy_above_hull_meV_per_atom": 94, "magnetic_order": "none"}, "notes_on_the_results": {"notes": ["Within 1.5 eV of the Fermi level the density of states, per eV and atom and averaged over about 0.1 eV, is highest (1.24) at +1.05 eV. It stays above half of that from +0.63 to +1.43 eV. Within 1.5 eV of the Fermi level it is lowest (0.27) at −0.80 eV.", "The rest of the states lies in shells that aren't named, such as most elements' outer s, or in no orbital, as between the atoms. At the Fermi level it is so large that the named shells are a poor description. Most metals' empty p shells aren't projected on, so their neighbours' counts and shares take in part of that weight."]}, "run_times": {"this_property": ["Our DFT code, r²SCAN single point with density of states (12 atoms, 270 k-points, 1,360-point k-mesh for the density of states): 35 s on 16 vCPUs (AMD EPYC)."]}}